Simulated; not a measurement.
{"formula": "CoRh2Ir2", "space_group": "Immm", "property": "altermagnetism and spin splitting", "method": {"name": "r²SCAN", "program": "dft", "known_error": "Its classing of a given order agreed with a second analysis for all 137 antiferromagnets in our tests, so it is as sure as the calculated order and structure."}, "notes": ["The values leave out spin–orbit coupling.", "The remaining notes are on the crystal's structure and ground state.", "r²SCAN puts the magnetic metals Cr, Fe and Co too low in energy beside many of their compounds, so one that has been made can seem unstable, most of all where that element is among its competing phases.", "r²SCAN can give a metal moments that are too large, or that the real one lacks, and can choose the wrong order."], "structure": {"cell": {"a": 2.68, "b": 3.749, "c": 13.348}, "sites": [["Co", "2a", 0, 0, 0], ["Rh", "4i", 0, 0, 0.1976], ["Ir", "4i", 0, 0, 0.4036]], "relaxed_in": "r²SCAN", "starting_structure": "a calculated one from the Alexandria database"}, "values": {"is_altermagnet": false, "largest_spin_moment_within_a_sphere_μB": 1.93}, "ground_state": {"method": "r²SCAN", "program": "dft", "energy_above_hull_meV_per_atom": 43, "magnetic_order": "antiferromagnetic"}, "notes_on_the_results": {"notes": ["In the calculated order, spins are parallel out to 6.54 Å, and opposed in all of the Co–Co pairs at 7.06 Å and in none at 7.50 Å. The real crystal's pattern can be another.", "It isn't an altermagnet, since a translation takes one spin's atoms to the other's, which makes the two spins' bands the same at every k-point. None of the orders that were searched is one."]}}